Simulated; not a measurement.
{"formula": "YAlO3", "space_group": "Pnma", "property": "point defect", "of": {"defect": "O vacancy", "site": ["O", "4c", 0.4783, 0.25, 0.584]}, "method": {"name": "r²SCAN supercell at one k-point, searched from several starting structures in PBEsol, corrected for its size, and set against HSE06's band edges, with the energies of the states that are stable or nearly so from a larger supercell of 200 atoms", "program": "VASP 6.6.1, with our DFT code for the band edges and the permittivity, and pydefect 0.10.1 for the correction", "known_error": "Seven anion vacancies' levels were 0.6 eV from measured ones on average; formation energies were 0.5 eV off for Schottky and Frenkel pairs, nearly all in halides, and a like calculation of neutral oxygen vacancies was 0.8 eV off; those tests had no larger supercell."}, "notes": ["The remaining notes are on the crystal's structure and ground state.", "The gap in r²SCAN is typically 20 to 30% too narrow, by our tests."], "caution": "Some of these results are doubtful; see the notes after them.", "values": {"host_band_gap_eV": 7.36, "stable_charges": [2, 1, 0, -1, -2], "further_charges_may_be_stable": true, "transition_levels": [{"charges": "+2/+1", "above_valence_band_eV": 3.48, "below_conduction_band_eV": 3.88}, {"charges": "+1/0", "above_valence_band_eV": 4.21, "below_conduction_band_eV": 3.15}, {"charges": "0/-1", "above_valence_band_eV": 6.56, "below_conduction_band_eV": 0.8}, {"charges": "-1/-2", "above_valence_band_eV": 6.83, "below_conduction_band_eV": 0.53}], "formation_energy_with_fermi_level_at_valence_band_top_eV": {"+2": -6.19, "+1": -2.7, "0": 1.51, "-1": 8.07, "-2": 14.9}, "formation_energy_with_fermi_level_in_mid_gap_eV": 0.98, "growth_for_these_energies": {"favours_the_defect": "most", "chemical_potentials_from_elements_at_0_K_eV": {"O": -5.55}, "in_equilibrium_with": ["solid Y₂O₃ from the Materials Project", "solid YAl₂ from the Materials Project"]}, "opposite_growth": {"chemical_potentials_from_elements_at_0_K_eV": {"O": -1.1}, "in_equilibrium_with": ["O₂ gas at 1000 K and 1 bar"], "adds_to_formation_energy_eV": 4.45}, "unpaired_electrons": {"+2": 0, "+1": 1, "0": 0, "-1": 1, "-2": 2}, "capture_of_a_carrier": {"charge_before": 2, "captures": "electron", "zero_phonon_line_eV": 3.88, "relaxation_energy_eV": 1.22, "mean_phonon_energy_meV": 62, "huang_rhys_factor": 19.6, "classical_barrier_to_nonradiative_capture_eV": 1.45, "emission_peak_if_radiative_eV": 2.66, "emission_width_at_300_K_eV": 0.71}}, "structure": {"cell": {"a": 5.326, "b": 7.378, "c": 5.18}, "sites": [["Y", "4c", 0.0528, 0.25, 0.4879], ["Al", "4a", 0, 0, 0], ["O", "4c", 0.4783, 0.25, 0.584], ["O", "8d", 0.2066, 0.5443, 0.7063]], "relaxed_in": "r²SCAN", "starting_structure": "a calculated one from the Materials Project"}, "ground_state": {"method": "r²SCAN", "program": "our DFT code", "energy_above_hull_meV_per_atom": 0, "magnetic_order": "none"}, "notes_on_the_results": {"notes": ["Charges from +2 to −4 were calculated, in a supercell of 80 atoms whose images lie 10.4 Å apart. There, at one mean-value k-point, away from Γ, VASP relaxed 35 defect structures with PBEsol, and then, with r²SCAN, the best at each charge that the defect held. A relaxation stops, often at its first step in the second functional, once it is predicted to gain under 4 meV more in the first or 8 meV in the second, and that gain is counted. One that runs out of steps may have up to 50 meV left. The size correction (after Kumagai and Oba) uses a static permittivity of 16.2 to 17.6 by axis. Each of two sites of O had its own search through the charges. The numbers here are for the site O1, on which the defect costs least in r²SCAN, to within 0.1 eV, in mid-gap.", "Aligned by the mean electrostatic potential, HSE06's valence-band top lies 0.82 eV below r²SCAN's, and its conduction-band bottom 0.28 eV above r²SCAN's, whose gap is 6.27 eV with the supercell's settings. Unless it is said below, a deep level stays put while those edges move, so its depth changes by that edge's shift.", "With r²SCAN, VASP also relaxed the states that are stable or nearly so in a larger supercell, of 200 atoms whose images lie 13.8 Å apart, and corrected them likewise. That changed their energies by −0.12 eV at +2, −0.02 eV at +1, +0.01 eV at 0, +0.02 eV at −1, −0.10 eV at −2 and −0.24 eV at −3. The results include those changes, while the structures, the relaxation that follows a capture and any other state's energy are the first cell's. Counting from the valence-band top, the first cell alone gave (+2/+1) at 3.38 eV; (+1/0) at 4.18 eV; (0/−1) at 6.55 eV; (−1/−2) at 6.95 eV; (−2/−3) at 7.34 eV. Not all of that is settled. A still larger cell might move (−1/−2) and (−2/−3) by up to as much again, either way.", "At a charge of +2, its 2 nearest Al (at first 1.90 Å away) move about 0.2 Å outwards, and its nearest Y (at first 2.25 Å away) moves about 0.2 Å outwards. At a charge of +1, with one unpaired electron and 46% of the atoms' spin on two Y, its 2 nearest Al (at first 1.90 Å away) move about 0.1 Å outwards, and its nearest Y (at first 2.25 Å away) moves about 0.05 Å outwards. At a charge of 0, its 2 nearest Al (at first 1.90 Å away) move by under 0.05 Å on average, and its nearest Y (at first 2.25 Å away) moves about 0.05 Å inwards. At a charge of −1, with one unpaired electron and 84% of the atoms' spin on three Y, its 2 nearest Al (at first 1.90 Å away) move about 0.05 Å inwards, and its nearest Y (at first 2.25 Å away) moves about 0.2 Å inwards. At a charge of −2, with two unpaired electrons and 45% of the atoms' spin on one Y, its 2 nearest Al (at first 1.90 Å away) move by under 0.05 Å on average, and its nearest Y (at first 2.25 Å away) moves about 0.4 Å inwards.", "At a charge of +2 the defect can capture an electron from the conduction-band bottom, which frees 3.88 eV. The atoms then move, by 2.2 amu^½ Å in mass-weighted distance, and give 1.22 eV to phonons, so the emission peaks at 2.66 eV. Of that relaxation, 0.45 eV is the correction for the cell's size, mostly for the ions' polarisation beyond it. The motion and its forces are only those within the cell. By the forces that set off that motion, the phonons' mean energy is 62 meV, and so the Huang–Rhys factor is 20. That makes the band 0.65 eV wide at half its height in the cold, and 0.71 eV at 300 K. The two states' parabolas cross 1.5 eV up, which is the classical barrier to capture without light. Any error in HSE06's gap passes into these energies. Stiff modes rule the phonons' mean energy, so the Huang–Rhys factor is a lower bound. The electron is taken from its band's edge, though by this method it first traps itself in this crystal, by 0.43 eV, which would lower the zero-phonon line by as much. In our tests in GaN, this method's emission peaks were 0.15 to 0.9 eV too low.", "At a charge of −3 the defect has more electrons than its kind usually holds. The extra electrons may be trapped on the host's atoms beside it, and no run shows whether they would be lower if trapped far away.", "The levels on the other site are only for information, and are from r²SCAN's energies in the first supercell, counted from HSE06's valence-band top. On O2 it costs 0.05 eV more in mid-gap, and has (+2/+1) at 3.46 eV; (+1/0) at 4.20 eV; (0/−1) at 6.62 eV; (−1/−2) at 6.99 eV.", "A charge more negative than −2 would be unusual for this defect, and isn't counted. Whether a charge more negative than −2 is stable isn't known, since that turns on an energy that this method can't give.", "These numbers aren't settled, and are only for information. With the Fermi level at the valence-band top, the formation energy came out at 22.10 eV at a charge of −3 and 30.03 eV at −4. Counted from the valence-band top, the runs put the level (−2/−3) at 7.20 eV.", "O₂ is taken as no richer than at 1000 K and 1 bar, and all else is at 0 K. With the Fermi level less than 3.09 eV above the valence-band top its energy is below zero, so it would form until it had pushed the Fermi level back.", "By this method, the last electron at a charge of −2 is bound hardly more deeply, if at all, than one that traps itself in the perfect crystal, which gains 0.43 eV with its self-interaction avoided. So it may belong or pass to the host, and that charge may not be stable. Each charge's spin was chosen at a k-point that splits degenerate levels, and in PBEsol unless another came close there, so a higher one may be the true one. An element's sites are numbered in the order in which the structure lists them. HSE06 often makes so wide a gap too narrow, by a few tenths of an eV or, in the widest, by over 2 eV, so levels may lie further from one edge or both than is given, and one just inside the true gap may be missed. The edges' error also passes into the formation energies of charged states, and of those with a shallow or localised carrier."]}, "run_times": {"this_property": ["Our DFT code, r²SCAN single point (20 atoms, 54 k-points): 7 s on 4 vCPUs (Intel Xeon 6975P-C).", "Our DFT code, HSE06 single point with band energies (20 atoms, 24 k-points, bands at 6 k-points): 25 s on 16 vCPUs (Intel Xeon 6975P-C).", "Our DFT code, r²SCAN single point with band energies (20 atoms, 96 k-points, bands at 4 k-points): 18 s on 4 vCPUs (Intel Xeon Platinum 8488C).", "Our DFT code, r²SCAN DFPT Γ-point phonons, permittivity and Born charges with their ground state (20 atoms, 54 k-points, further k-points of its own for the field's response): 4 s on one H100 GPU.", "pydefect, finite-size charge corrections, 52 runs: 2 to 5 s each on 4 vCPUs, summing to 2.1 min.", "Its runs, timed or not, include those on the perfect crystal, and any on an element, but not those behind its hull of competing phases."]}}